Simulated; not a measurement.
{"step": "Ir(CH2CHCH2)(CO)3* → Ir(CH2CHCH2)(CO)2* + CO*", "covered_by": "CO*, 14 in the cell, or 7.7 a nm²", "face": "Ir(211)", "about": "Part of a network of reactions for the thermal atomic layer deposition of Ir on itself. The slab was cut from the crystal at rev-vdW-DF2's lattice (a = 3.859 Å), and is 8.5 Å thick, with its lowest 50% of atoms held. It has (111) terraces three atoms wide, between (100) steps. In rev-vdW-DF2's tests of this slab with Cl, CO and an adatom, a finer k-mesh than the energies' moved an energy of adsorption by up to 0.008 eV (0.4%), a wider cell (where the site was the same) by 0.009 eV (0.5%), and more held layers by 0.02 eV (1.2%), where the percentages are of those energies' mean size.", "method": "Plane-wave PAW DFT in our DFT code. rev-vdW-DF2 made the structures and vibrations, from starts that learned potentials proposed, and r²SCAN+rVV10, optB88-vdW and RPBE are single points on those structures. optB88-vdW is close kin to rev-vdW-DF2, so their agreement shows little. RPBE has no dispersion, so it binds large fragments too weakly, to the slab and to each other. A star marks what is adsorbed. Energies are electronic, with no zero-point energy unless they say so. PET-MAD ran with D3 dispersion. The slab is Ir120, with its lowest 60 atoms held, in a cell of 1.82 nm² by 25 Å, with a dipole correction. Its k-mesh is 2×2 shifted for structures and 2×2 shifted for energies, which are extrapolated from a Gaussian smearing of 0.2 eV. Each energy had a search for lower electronic states. rev-vdW-DF2's also tested for a magnet, and the other methods have spin only where it found one. In a bond or a structure the slab's atoms are marked (s) and the layer's (l), and z is from the slab's highest atom under the layer alone. Atoms count as bonded within 1.22 times the sum of their covalent radii plus 0.1 Å, and hollows of different stacking aren't told apart. Wavenumbers are with the slab held still, so by the reduced mass the stretch of a bond to one of its atoms is too low, by up to about half where that atom is much the lighter. The layer is held still too, so the stretch of a heavy atom's bond to one of its light atoms can be several times too low. The layer's copies are spectators, and whatever the equation names is added to them. Every structure has that same count, which stay whole on the slab but are arranged anew, and its energy is taken against the layer alone, as its own search arranged it, which needn't be the lowest way. What is added can squeeze the spectators into the rest of a small cell, which can cost more than on a wide face at this coverage. Only a metal atom that is added, bare or in a complex, may bond to spectators, and not if one of its ligands is their like. Any other bond to one counts as another species, and so as another step. Whether such a layer would form, or last at a process's temperature, isn't tested here. Each reactant and product is at its lowest found, in a cell of its own with the whole layer. But Ir(CH2CHCH2)(CO)3* was sought by landing the free molecule, so a lower form may lie behind a barrier. A path may pass through such a form, and the values still count from the given one.", "the_layer_alone_in_rev-vdW-DF2": {"copies_by_their_bonds": {"C to 1 Ir": 14}}, "search": "The learned potential PET-MAD began 18 scans and 40 guesses with the bonds half made, tried tops in 112 further arrangements of the spectators, and refined the lowest. DFT tried 2 of its lowest paths, and a lower one may exist. Moves between sites, of the spectators too, are taken to be faster than the step.", "known_errors": ["Against 15 barriers of small molecules on Ru, Rh, Ir and NiAl, derived from measurements (three are those of functionals that match molecular beams, one of them RPBE), the mean absolute error was 0.41 eV (46% of the mean size) in rev-vdW-DF2, 0.50 (55%) in r²SCAN+rVV10, 0.35 (39%) in optB88-vdW and 0.16 (18%) in RPBE. On average rev-vdW-DF2 put the 7 from the gas 0.56 eV (77%) too low, the 5 splittings on the surface 0.29 eV (31%) too low and the 3 recombinations 0.28 eV (22%) too high. In rev-vdW-DF2, 29 differences between them of over 0.2 eV (0.87 on average) were 58% off, and 86% had the right sign. So rev-vdW-DF2 missed our pass mark (0.2 eV and 25%, with differences under 50% off and 85% right in sign). RPBE met it. Trends between faces are barely tested. No measured case had a halogen, a precursor or a large ligand, or was on Mo or a silicide.", "In all 26 whole reactions that were checked against tabulated enthalpies (of metal halides, carbonyls and RuO₄), all four methods put the way from the gaseous precursor to the film too far uphill, by a mean 1.6 to 1.9 eV a molecule (47% to 57% of the mean size). Their spread doesn't show this error, and how it's shared among the steps is unknown.", "That check is of clean faces. Among spectators only two values were checked, water's binding among O on Ru and CO's barrier to burning among O on Rh (with 0.44 of a layer, against the measured 0.5), and the mean absolute error was 0.18 eV (20% of the mean size) in rev-vdW-DF2, 0.33 (37%) in r²SCAN+rVV10, 0.18 (21%) in optB88-vdW and 0.27 (30%) in RPBE. These are too few for a pass.", "A lower arrangement may exist. A fragment that is no step's reactant has seldom had such a start.", "Of 161 random states and tops on covered faces, a search twice as long from another seed found one lower by over 0.1 eV for 29 (18%), by 1.12 eV at most, and only a higher one for 25. It found one for 1 of the 2 that had none.", "In 14 random cases with no spin in the narrower cells, VASP's r²SCAN+rVV10 gave the saddles' heights over their two ends within 0.008 eV of this program's on average (1.0% of their mean size), and 0.04 eV at worst."], "outcome": "The top is a saddle that was converged on DFT's forces, with a negative curvature along its mode. DFT relaxations from its two sides gave the structures before and after it. Those could stop at 0.05 eV/Å, so either may be a shelf and no true minimum.", "top_above_the_reactants_eV": {"covered": {"rev-vdW-DF2": 0.19, "r²SCAN+rVV10": 0.14, "optB88-vdW": 0.23, "RPBE": 0.38, "range": "0.24 eV, 102% of their mean size (0.09 eV without RPBE)"}}, "top_above_the_free_molecule_eV": {"covered": {"rev-vdW-DF2": -2.57, "r²SCAN+rVV10": -3.38, "optB88-vdW": -2.47, "RPBE": 1.13, "range": "4.51 eV, 189% of their mean size (0.91 eV without RPBE)", "signs": "differ, but only by RPBE's"}}, "entrance": "PET-MAD pressed the molecule through the layer onto the slab and lifted it off in several ways, and DFT relaxed only the highest point of the lowest one or two, with the height of its centre held and springs that keep its bonds from stretching far, which can raise it. A point whose layer then moved by over 0.8 Å is passed over, so the easiest way in may be lower. It lay 5.2 Å from the slab, and at -0.19 eV against the free molecule in rev-vdW-DF2. So no clear barrier over the gas was seen, but the potential may hide one further in.", "rates": {"about": "By transition-state theory, at kT/h over the highest in free energy of the top and the two sides, with no tunnelling, diffusion or count of equivalent paths. Where two fragments meet, a constant is per site, and is to be multiplied by both coverages. The adsorbate's atoms vibrate harmonically on a rigid slab, with imaginary modes and those under 50 cm⁻¹ raised to that, which understates the entropy of what is loosely bound. They leave out the layer's own vibrations and the entropy of its arrangements. The products apart have no energy here, so no rise to them is counted.", "°C": [200, 300, 400], "forward": {"rev-vdW-DF2_zero_point_change_to_the_top_eV": 0.0, "rev-vdW-DF2_prefactor_over_the_top_at_300_°C_per_s": "2.0e+12", "log10_rate_constant_per_s": {"rev-vdW-DF2": [10.2, 10.6, 10.9], "r²SCAN+rVV10": [10.8, 11.1, 11.3], "optB88-vdW": [9.8, 10.2, 10.5], "RPBE": [8.2, 8.9, 9.4], "range": [2.6, 2.2, 1.9], "range_without_RPBE": [1.0, 0.9, 0.8]}}, "from_the_gas": {"about": "Of an ideal gas that is trapped at every collision, and then either leaves or takes this step, on 15 sites a nm². It assumes a free way to where the path begins, which may be a ready hole in the layer, so the real chance may be orders of magnitude lower.", "collisions_per_site_and_s_at_10_Pa": [4500.0, 4100.0, 3800.0], "log10_chance_per_collision_if_the_way_in_is_free": {"rev-vdW-DF2": [0.0, 0.0, 0.0], "r²SCAN+rVV10": [0.0, 0.0, 0.0], "optB88-vdW": [0.0, 0.0, 0.0], "RPBE": [-20.8, -18.7, -17.1], "range": [20.8, 18.7, 17.1], "range_without_RPBE": [0.0, 0.0, 0.0]}}}, "in_rev-vdW-DF2": {"apart": {"Ir(CH2CHCH2)(CO)3*": "Ir to 4 Ir; C to 1 Ir (×3); C to 2 Ir; H to 1 Ir"}, "along_the_path": {"before": {"eV_against_the_top_on_the_structures_mesh": -0.07, "parting_Ir1–C10_Å": 2.13, "bonded": "Ir to 4 Ir; C to 1 Ir (×3); C to 2 Ir; H to 1 Ir"}, "top": {"eV_against_the_top_on_the_structures_mesh": 0.0, "parting_Ir1–C10_Å": 2.61, "bonded": "Ir to 4 Ir; C to 1 Ir (×3); C to 2 Ir; H to 1 Ir"}, "after": {"eV_against_the_top_on_the_structures_mesh": -0.91, "parting_Ir1–C10_Å": 4.27, "bonded": "Ir to 3 Ir; C to 1 Ir (×3); C to 2 Ir; H to 1 Ir"}}, "at_the_top": {"bonds_to_the_slab_Å": {"Ir1–Ir(s)": [2.7, 2.81, 2.88, 2.93], "C2–Ir(s)": [2.15], "C5–Ir(s)": [2.21, 2.27], "H6–Ir(s)": [1.88], "C10–Ir(s)": [1.88], "C14–Ir(s)": [2.06]}, "own_bonds_Å": {"C2–C5": 1.44, "C5–H6": 1.18, "Ir1–C7": 2.15, "C5–C7": 1.48, "C10–O11": 1.17, "Ir1–C12": 1.85, "C12–O13": 1.15, "Ir1–C14": 2.03, "C14–O15": 1.18}, "bader_charge_e": -0.13, "bader_charges_e": {"Ir1": 0.43, "C2": -0.1, "C5": -0.17, "C7": -0.06, "C10": 0.9, "O11": -1.09, "C12": 0.98, "O13": -1.07, "C14": 0.82, "O15": -1.07}, "work_function_eV": {"the_layer_alone": 6.36, "with_it": 6.19}, "wavenumbers_cm-1": "49i 53 85 90 108 137 156 171 172 199 244 249 292 365 370 393 433 435 442 463 487 497 513 521 565 773 795 909 937 967 1008 1127 1134 1224 1290 1417 1434 1783 1898 2013 2176 2972 3026 3094 3114", "to_the_nearest_spectators_Å": ["H9–O(l) 2.26", "H4–O(l) 2.38", "H3–O(l) 2.45"], "structure_Å": "Ir1 0.00 0.00 1.11; C2 -3.38 -0.28 2.00; H3 -4.47 -0.28 2.00; H4 -2.93 -0.96 2.73; C5 -2.67 0.94 1.72; H6 -3.41 1.86 1.70; C7 -1.33 1.23 2.27; H8 -1.26 1.01 3.35; H9 -1.03 2.27 2.11; C10 2.37 -1.09 1.26; O11 2.75 -1.30 2.35; C12 0.06 -0.88 2.74; O13 0.09 -1.40 3.77; C14 1.33 1.50 1.40; O15 1.76 1.97 2.40; Ir(s) -0.31 -0.01 -1.57; Ir(s) 1.59 1.74 -0.62; Ir(s) 2.13 -0.94 -0.60; Ir(s) -2.54 -0.46 0.02; Ir(s) -3.07 2.21 -0.12; O(l) 0.09 4.22 2.19; O(l) -2.12 -3.18 2.99; O(l) -6.62 -1.38 1.62"}}, "notes": ["On the clean face's lowest proposed path DFT found no saddle, as it only falls towards the products, so there is no top to compare.", "In RPBE the reactant lies above the free molecule at this structure, so barriers and rates from that state mean little there."], "doubts": ["Some of these results are doubtful; see the notes after them."], "notes_on_the_results": {"doubts": ["In rev-vdW-DF2 3 of 7 starts of Ir(CH2CHCH2)(CO)3* didn't stay as they were. The lowest of those became Ir(CH2CHCH2)(CO)2* + CO*, 0.14 eV below the given state, which may be short-lived.", "On PET-MAD 8 of 56 starts of Ir(CH2CHCH2)(CO)3* broke up, so it may split where it reaches the slab, as most of those starts put it in a ready hole in the layer. Its state is only the lowest that stayed whole.", "In rev-vdW-DF2 2 of 6 starts of Ir(CH2CHCH2)(CO)3* on the clean face didn't stay as they were. The lowest of those became Ir(CH2CHCH2)(CO)* + 2 CO*, 1.50 eV below the given state, which may be short-lived.", "On PET-MAD 45 of 112 starts of Ir(CH2CHCH2)(CO)3* on the clean face broke up, so it may split as it lands. Its state is only the lowest that stayed whole."]}, "run_times": ["a search for a fragment's layers with the learned potential PET-MAD (196 atoms): 5,091 s on 16 vCPUs (AMD EPYC).", "anneals by molecular dynamics, and relaxations with a learned potential, and not DFT (148 atoms): 40 s on one shared H100.", "relaxations with a learned potential, and not DFT (148 atoms): 1 s on one shared H100.", "rev-vdW-DF2 relaxation of a slab in our DFT code, 4 runs (148 atoms): 504 to 1,521 s each on 16 vCPUs (AMD EPYC, Intel Xeon).", "rev-vdW-DF2 single point on a slab in our DFT code, with a search for lower electronic states, 3 runs (148 to 163 atoms): 111 to 1,129 s each on 16 vCPUs (AMD EPYC, Intel Xeon).", "a search for a fragment's poses with the learned potential PET-MAD (135 atoms): 3,996 s on 16 vCPUs (Intel Xeon).", "a search for a step's saddles with the learned potential PET-MAD, 2 runs (135 to 163 atoms): 2,455 to 4,251 s each on 16 vCPUs (AMD EPYC, Intel Xeon).", "a search for a fragment's poses among spectators with the learned potential PET-MAD (163 atoms): 1,888 s on 16 vCPUs (AMD EPYC).", "rev-vdW-DF2 search for a saddle and its ends in our DFT code, with the learned potential PET-MAD choosing the steps (163 atoms): 1,944 s on 16 vCPUs (AMD EPYC).", "r²SCAN+rVV10 single point on a slab in our DFT code, with a search for lower electronic states, 2 runs (148 to 163 atoms): 303 to 434 s each on 16 vCPUs (AMD EPYC, Intel Xeon).", "optB88-vdW single point on a slab in our DFT code, with a search for lower electronic states, 2 runs (148 to 163 atoms): 99 to 105 s each on 16 vCPUs (AMD EPYC).", "RPBE single point on a slab in our DFT code, with a search for lower electronic states, 2 runs (148 to 163 atoms): 142 to 148 s each on 16 vCPUs (Intel Xeon).", "rev-vdW-DF2 force constants of an adsorbate by finite differences in our DFT code, 3 runs (163 atoms): 2,019 to 5,053 s each on 16 vCPUs (Intel Xeon)."]}